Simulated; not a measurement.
{"formula": "Cs2KGaI4", "space_group": "P2/m", "property": "spin–orbit splittings at the band edges", "method": {"name": "r²SCAN with spin–orbit coupling", "program": "dft", "known_error": "In our tests on 11 semiconductors with no atom heavier than tellurium, r²SCAN's split-off energies were typically 5% under the measured ones (in Carrier and Wei, arXiv:cond-mat/0403409), while its gaps are usually too narrow, and its spin splittings have had only one test against measurement (Sakano et al., arXiv:1205.3005)."}, "notes": ["The bands, and so the gap, were made self-consistent with spin–orbit coupling, with no atom moved.", "The crystal has an inversion, which with time reversal keeps every level twofold, so no band's spins are split.", "Coordinates of k are in the reciprocal axes of the conventional cell.", "The remaining notes are on the crystal's structure and ground state.", "The gap of a halide in r²SCAN+rVV10 is typically 25 to 35% too narrow, by our tests."], "values": {"r²SCAN_gap_without_the_coupling_eV": 3.36, "r²SCAN_gap_with_the_coupling_eV": 3.28, "valence_top_at": "zone-boundary point k = (0, 0.5, 0.5)", "conduction_bottom_at": "zone-boundary point k = (0, 0, 0.5)", "valence_spin_splitting_meV": 0, "valence_spin_splitting_coefficient_α_eV_Å": 0, "conduction_spin_splitting_meV": 0, "conduction_spin_splitting_coefficient_α_eV_Å": 0}, "structure": {"cell": {"a": 8.759, "b": 5.051, "c": 8.968, "beta": 108.91}, "sites": [["Cs", "1a", 0, 0, 0], ["Cs", "1e", 0.5, 0.5, 0], ["K", "1f", 0, 0.5, 0.5], ["Ga", "1g", 0.5, 0, 0.5], ["I", "2m", 0.2478, 0, 0.7166], ["I", "2n", 0.2703, 0.5, 0.2874]], "relaxed_in": "r²SCAN+rVV10", "starting_structure": "a calculated one from the Alexandria database"}, "ground_state": {"method": "r²SCAN+rVV10", "program": "dft", "energy_above_hull_meV_per_atom": 99, "magnetic_order": "none"}, "notes_on_the_results": {"notes": ["Without the coupling, neither edge is a threefold level that lies clear of the other bands, so no split-off energy is given."]}, "run_times": {"this_property": ["r²SCAN single point, 2 runs (8 atoms): 4 s (32 k-points) and 9 s (120 k-points) on 4 vCPUs (AMD EPYC).", "r²SCAN single point with band energies, 2 runs (8 atoms, 32 k-points): 8 s (bands at 37 k-points) and 9 s (bands at 47 k-points) on 4 vCPUs (AMD EPYC).", "r²SCAN+SOC single point with band energies (8 atoms, 32 k-points, with a search for the band edges over many further k-points): 6 s on 16 vCPUs (AMD EPYC).", "Together these used 3.6 vCPU-minutes."]}}